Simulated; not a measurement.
{"formula": "BaMg2(PO4)2", "space_group": "P-3", "property": "band gap under pressure", "method": {"name": "r²SCAN, from cells of slightly less and more volume with the shape and atoms relaxed, at 0 K", "program": "dft", "known_error": "In our tests of r²SCAN on nine mostly stiff crystals without moments, the gap's dE/d ln V was on average 1.0 eV from the measured one and its dE/dP 7 meV per GPa, though a soft crystal's error per GPa can be many times that."}, "notes": ["The remaining notes are on the crystal's structure and ground state.", "The gap in r²SCAN is typically 20 to 30% too narrow, by our tests."], "structure": {"cell": {"a": 5.338, "c": 8.069}, "sites": [["Ba", "1a", 0, 0, 0], ["Mg", "2d", "1/3", "2/3", 0.3099], ["P", "2d", "1/3", "2/3", 0.7309], ["O", "2d", "1/3", "2/3", 0.5435], ["O", "6g", 0.0337, 0.438, 0.7984]], "relaxed_in": "r²SCAN", "starting_structure": "a calculated one, made by putting other elements into a structure from the Materials Project or the Crystallography Open Database and relaxing it with the learned potential PET-OMat"}, "values": {"gap_slope_with_pressure_meV_per_GPa": 41.6, "gap_slope_with_log_volume_eV": -3.06, "least_direct_gap_slope_with_log_volume_eV": -2.98, "hydrostatic_bulk_modulus_GPa": 73.5}, "ground_state": {"method": "r²SCAN", "program": "dft", "energy_above_hull_meV_per_atom": 26, "band_gap_eV": 5.49, "magnetic_order": "none"}, "notes_on_the_results": {"notes": ["With 2% less and more volume (steps of 0.02 in ln V), and the shape and atoms relaxed, the pressure changes by +1.55 and −1.40 GPa, which is a bulk modulus of 73.5 GPa. Each 1% of volume changes a by 0.30% and c by 0.41%.", "The r²SCAN gap changes by +59 meV when squeezed and by −64 meV when stretched, so dE/d ln V is −3.06 eV and dE/dP is 41.6 meV per GPa.", "The least direct gap changes by +57 meV when squeezed and by −62 meV when stretched, so its dE/d ln V is −2.98 eV and its dE/dP is 40.5 meV per GPa.", "The remaining notes are on the crystal's structure and ground state.", "The crystal lies 26 meV per atom above another structure of this formula, one from OQMD in space group R-3."]}, "run_times": {"this_property": ["r²SCAN relaxation in a fixed cell, 5 runs (13 atoms, 192 k-points): from 6 s (1 step) to 14 s (6 steps) on 16 vCPUs (AMD EPYC), summing to 47 s.", "r²SCAN single point with band energies, 3 runs (13 atoms, 48 k-points, bands at 50 k-points): 14 to 15 s each on 4 vCPUs (AMD EPYC), summing to 43 s.", "Together these used 15 vCPU-minutes."]}}